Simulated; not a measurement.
{"material": "amorphous SiO₂/largely crystalline HfO₂ with an oxide layer of 50% Lu and 50% Mg", "family": "dipole layers between amorphous silica and largely crystalline hafnia", "design": {"dopant": "Mg", "codopant": "Lu", "share": 50}, "added_cations_1e14_per_cm2": {"Lu": 3.63, "Mg": 3.63}, "method": "Learned potentials made this structure. NEP89 quenched the two films, and PET-MAD relaxed them, and then, with every mass set to 25 u, melted the middle of the stack at 5000 K, held it at 3200 K for 4.5 ps, cooled it to 1400 K in 9 ps and then to 100 K, and relaxed it. r²SCAN at 500 eV (PAW, Γ point, dipole correction) then relaxed it for up to 12 steps, towards 0.12 eV/Å. Atoms tagged 0 stayed where the potentials put them, and those tagged 2 moved as one body. The undoped stacks' and crystalline oxides' values were calculated beforehand in the DFT code, with the same PAW files. A threshold shift is the vacuum step of a blank, which is the same stack with a layer of HfO₂, less this stack's.", "check_against_measurements": "This method missed its check: for six elements, differences between mean shifts were 0.32 V off, where 0.25 was allowed and predicting no change gives 0.44. That supports a large change's direction, and not its size. The other quantities are unchecked. No measured shift was compared for Lu.", "limits": "There is no silicon channel, gate metal or fixed charge, and the layer was put at the interface by hand. The potentials have no explicit long-range electrostatics. PET-MAD's energies favour large dipoles more than r²SCAN's do, so it probably exaggerates differences between layers. The slab's free faces can set its gap. The melt's height is fixed by an assumed volume for each oxide, which the added thickness mostly repeats.", "note": "This is one small glass. Its step scatters from glass to glass by 0.6 to 1.2 V, depending on the layer, so only the mean of many is a prediction. A state's shares are as the DFT code divides it among the atoms, and another division would give other shares.", "zero_of_the_shifts": "The blank only adds HfO₂ to HfO₂, which should shift nothing, yet its vacuum step lies 0.26 ± 0.05 V from that of the stack with no layer, for an unknown cause. So the zero of these shifts is unsure by about that much, and those from the blank were mostly more negative than the measured ones.", "threshold_shift_of_all_cells_V": {"mean": -0.289, "standard_error": 0.077, "cells": 128, "mean_from_the_stack_with_no_layer": -0.025}, "r2SCAN": {"vacuum_step_hafnia_less_silica_eV": -3.156, "slab_gap_eV": 2.816, "highest_filled_state_shares": {"O": 0.92, "Si": 0.03, "Hf": 0.0, "Mg": 0.0, "Lu": 0.05}, "lowest_empty_state_shares": {"O": 0.4, "Si": 0.0, "Hf": 0.6, "Mg": 0.0, "Lu": 0.0}, "threshold_shift_V": 2.188, "largest_force_left_eV_per_angstrom": 0.085, "dopants": {"Lu": {"effective_coordination_number": 4.08, "oxygen_bond_angstrom": 2.124, "share_of_its_oxygens_on_Si": 0.69, "share_of_its_oxygens_on_Hf": 0.23}, "Mg": {"effective_coordination_number": 4.12, "oxygen_bond_angstrom": 2.006, "share_of_its_oxygens_on_Si": 0.54, "share_of_its_oxygens_on_Hf": 0.46}}, "Si_O_Si_bridges": 39, "oxygens_on_one_Si": 18, "O_O_bonds": 0}, "structure_from_the_learned_potentials": {"cell_angstrom": [10.5, 10.5, 29.0], "elements": "O O O Si O O Si O O Si Si Si O O Si Si O Si O Si O Si Si Si O O Si O Si O O O Si Si O O Si O O Si O O Si O O O O O O O O O O Si O Si Si O O Si O O O O O O O O Si O O O O Hf Hf O O O O O O O O Hf Hf O O Hf O O O Hf O O O O Hf Hf O O O O Hf O Hf O O O Hf O Hf Hf O O O O O Hf Hf Hf O O O Hf Hf O O Hf O Hf O O O Hf O Hf O O O O Hf O Hf O Mg O Lu Mg Lu O O Mg O O Lu O O Lu O O Mg O", "tags": "011011110011110001000010000011011101011110111101000011001110011110001010212112212221211212111111112222111222212212111221122122111222221121122211111111111111111111", "positions_angstrom": [[9.99, 1.163, 5.523], [7.115, 1.097, 10.996], [8.304, 6.999, 12.22], [6.334, 0.602, 7.313], [10.483, 8.479, 9.457], [9.498, 2.398, 17.234], [6.612, 2.655, 11.081], [3.68, 9.018, 13.03], [8.33, 4.993, 8.015], [7.31, 4.896, 9.279], [0.745, 2.05, 9.469], [4.024, 8.867, 9.72], [4.946, 10.064, 10.359], [10.495, 2.967, 10.536], [10.016, 8.405, 7.903], [2.273, 7.023, 7.133], [2.165, 5.665, 6.235], [7.082, 7.418, 11.275], [5.89, 4.426, 8.599], [10.462, 2.546, 6.312], [2.137, 4.033, 8.304], [7.879, 7.685, 6.089], [2.256, 0.43, 16.228], [8.198, 4.75, 6.398], [9.816, 9.944, 7.402], [5.176, 10.099, 6.761], [4.969, 8.501, 6.983], [7.59, 0.715, 6.294], [8.631, 2.378, 15.809], [7.098, 6.292, 10.091], [8.616, 7.689, 7.527], [3.489, 6.398, 13.157], [3.568, 2.874, 10.798], [1.12, 9.528, 9.996], [2.608, 6.528, 8.658], [7.668, 3.696, 10.314], [9.007, 10.452, 6.078], [8.552, 3.947, 15.375], [3.289, 4.478, 10.541], [6.57, 10.288, 10.223], [1.442, 9.182, 11.54], [3.49, 7.952, 6.538], [4.179, 7.531, 12.322], [7.292, 8.912, 10.694], [0.479, 0.47, 9.764], [9.101, 1.086, 14.944], [8.546, 9.016, 5.326], [7.988, 6.702, 14.935], [6.987, 0.029, 8.678], [0.841, 7.789, 7.182], [8.214, 6.169, 5.556], [1.482, 3.083, 5.951], [3.744, 7.688, 10.786], [2.017, 9.376, 13.037], [6.249, 7.796, 6.245], [5.566, 3.624, 7.2], [2.214, 5.187, 9.525], [5.799, 7.464, 12.292], [2.406, 2.078, 9.936], [2.477, 4.132, 6.719], [10.492, 2.224, 7.895], [6.612, 3.191, 12.58], [3.605, 2.45, 12.398], [2.576, 9.41, 9.223], [1.031, 9.805, 16.35], [5.664, 2.043, 7.513], [4.088, 3.887, 6.572], [4.992, 8.235, 8.572], [8.906, 7.286, 13.729], [6.736, 4.058, 6.152], [0.921, 5.577, 10.38], [9.41, 3.754, 5.968], [3.57, 0.344, 21.66], [8.808, 0.163, 19.528], [2.157, 5.601, 22.145], [10.173, 6.308, 13.546], [2.335, 9.208, 20.01], [8.778, 2.102, 23.625], [8.78, 9.098, 23.626], [4.601, 8.756, 18.846], [1.042, 0.351, 21.86], [6.293, 3.852, 21.86], [0.72, 9.102, 23.672], [3.488, 3.94, 19.513], [10.074, 0.35, 23.252], [2.24, 3.825, 17.936], [1.882, 7.443, 18.177], [2.158, 9.101, 22.146], [1.494, 1.854, 16.047], [8.779, 5.602, 23.627], [0.146, 3.401, 19.436], [8.817, 4.039, 19.458], [7.82, 2.089, 19.832], [5.467, 0.61, 18.778], [7.454, 4.042, 17.97], [6.051, 0.396, 13.761], [3.414, 7.225, 19.445], [6.366, 9.175, 17.866], [8.821, 7.345, 21.668], [3.528, 9.099, 23.618], [8.822, 0.346, 21.669], [0.72, 2.102, 23.673], [1.078, 9.26, 18.317], [3.763, 3.205, 15.101], [6.577, 2.174, 18.013], [6.294, 0.353, 21.86], [3.569, 3.848, 21.662], [1.041, 3.851, 21.857], [4.822, 7.351, 23.247], [7.626, 5.579, 20.138], [7.41, 9.102, 22.153], [2.156, 2.102, 22.145], [7.507, 9.08, 19.994], [5.968, 2.101, 23.674], [4.266, 5.674, 18.547], [9.726, 5.791, 18.547], [2.716, 2.038, 19.963], [4.821, 0.35, 23.246], [10.074, 3.85, 23.251], [7.491, 5.435, 16.308], [2.549, 0.411, 17.891], [1.043, 7.35, 21.859], [6.295, 7.352, 21.862], [0.846, 2.239, 18.051], [4.822, 3.851, 23.246], [5.968, 5.6, 23.674], [7.77, 0.207, 17.861], [3.88, 4.535, 16.522], [2.267, 5.546, 20.073], [7.408, 2.102, 22.152], [3.527, 2.099, 23.616], [3.528, 5.602, 23.617], [0.721, 5.6, 23.672], [10.074, 7.35, 23.251], [7.321, 7.32, 17.822], [8.531, 7.213, 19.402], [3.571, 7.347, 21.661], [3.561, 0.254, 15.405], [0.206, 0.581, 19.034], [8.819, 3.849, 21.669], [7.409, 5.602, 22.154], [5.968, 9.103, 23.673], [3.724, 0.251, 19.556], [8.974, 8.889, 14.058], [10.47, 10.004, 14.616], [6.161, 9.275, 15.977], [2.101, 2.45, 13.883], [1.178, 5.596, 17.956], [10.269, 4.643, 11.763], [5.131, 2.608, 10.38], [6.965, 2.078, 16.056], [4.85, 9.672, 14.549], [2.263, 5.625, 16.122], [1.504, 0.34, 13.56], [5.443, 2.307, 13.982], [9.82, 8.76, 18.999], [1.126, 4.144, 13.276], [1.682, 6.154, 14.145], [4.798, 3.148, 18.133], [1.364, 8.348, 14.071], [7.586, 10.215, 14.674], [5.644, 5.191, 15.903]]}, "structure_after_r2SCAN": {"cell_angstrom": [10.5, 10.5, 29.0], "elements": "O O O Si O O Si O O Si Si Si O O Si Si O Si O Si O Si Si Si O O Si O Si O O O Si Si O O Si O O Si O O Si O O O O O O O O O O Si O Si Si O O Si O O O O O O O O Si O O O O Hf Hf O O O O O O O O Hf Hf O O Hf O O O Hf O O O O Hf Hf O O O O Hf O Hf O O O Hf O Hf Hf O O O O O Hf Hf Hf O O O Hf Hf O O Hf O Hf O O O Hf O Hf O O O O Hf O Hf O Mg O Lu Mg Lu O O Mg O O Lu O O Lu O O Mg O", "tags": "011011110011110001000010000011011101011110111101000011001110011110001010212112212221211212111111112222111222212212111221122122111222221121122211111111111111111111", "positions_angstrom": [[9.99, 1.163, 5.523], [7.102, 1.081, 10.992], [8.274, 6.868, 12.197], [6.334, 0.602, 7.313], [10.467, 8.443, 9.458], [9.312, 2.027, 17.264], [6.592, 2.634, 11.068], [3.61, 8.825, 13.002], [8.33, 4.993, 8.015], [7.31, 4.896, 9.279], [0.739, 1.997, 9.422], [4.026, 8.835, 9.72], [4.946, 10.02, 10.387], [10.461, 2.862, 10.513], [10.016, 8.405, 7.903], [2.273, 7.023, 7.133], [2.165, 5.665, 6.235], [7.072, 7.384, 11.262], [5.89, 4.426, 8.599], [10.462, 2.546, 6.312], [2.137, 4.033, 8.304], [7.879, 7.685, 6.089], [2.079, 0.044, 16.119], [8.198, 4.75, 6.398], [9.816, 9.944, 7.402], [5.176, 10.099, 6.761], [4.969, 8.501, 6.983], [7.59, 0.715, 6.294], [8.524, 2.049, 15.781], [7.074, 6.3, 10.052], [8.616, 7.689, 7.527], [3.498, 6.209, 13.077], [3.536, 2.842, 10.749], [1.121, 9.481, 9.961], [2.608, 6.528, 8.658], [7.66, 3.711, 10.348], [9.007, 10.452, 6.078], [8.492, 3.619, 15.388], [3.281, 4.453, 10.531], [6.568, 10.259, 10.22], [1.418, 9.12, 11.5], [3.49, 7.952, 6.538], [4.16, 7.38, 12.265], [7.3, 8.895, 10.731], [0.49, 0.424, 9.743], [9.039, 0.8, 14.894], [8.546, 9.016, 5.326], [7.763, 6.347, 14.866], [6.987, 0.029, 8.678], [0.841, 7.789, 7.182], [8.214, 6.169, 5.556], [1.482, 3.083, 5.951], [3.745, 7.613, 10.741], [1.967, 9.166, 12.999], [6.249, 7.796, 6.245], [5.566, 3.624, 7.2], [2.206, 5.176, 9.512], [5.783, 7.399, 12.278], [2.396, 2.054, 9.864], [2.477, 4.132, 6.719], [10.492, 2.224, 7.895], [6.56, 3.111, 12.59], [3.516, 2.324, 12.331], [2.585, 9.382, 9.214], [0.842, 9.426, 16.246], [5.664, 2.043, 7.513], [4.088, 3.887, 6.572], [4.992, 8.235, 8.572], [8.754, 7.007, 13.762], [6.736, 4.058, 6.152], [0.898, 5.514, 10.38], [9.41, 3.754, 5.968], [3.4, -0.134, 21.537], [8.617, -0.302, 19.401], [1.987, 5.123, 22.022], [10.036, 6.048, 13.649], [2.129, 8.736, 19.889], [8.608, 1.625, 23.502], [8.61, 8.62, 23.503], [4.386, 8.312, 18.734], [0.872, -0.126, 21.737], [6.123, 3.375, 21.737], [0.55, 8.624, 23.549], [3.266, 3.496, 19.378], [9.904, -0.127, 23.129], [2.034, 3.444, 17.805], [1.655, 6.989, 18.042], [1.988, 8.623, 22.022], [1.339, 1.488, 15.997], [8.609, 5.125, 23.504], [0.003, 2.983, 19.375], [8.649, 3.543, 19.292], [7.614, 1.624, 19.724], [5.274, 0.156, 18.671], [7.203, 3.597, 17.882], [5.958, 0.17, 13.725], [3.183, 6.768, 19.308], [6.168, 8.749, 17.774], [8.652, 6.868, 21.545], [3.358, 8.621, 23.495], [8.652, -0.131, 21.546], [0.55, 1.624, 23.55], [0.879, 8.826, 18.185], [3.614, 2.795, 15.043], [6.375, 1.743, 17.892], [6.124, -0.124, 21.737], [3.399, 3.37, 21.539], [0.871, 3.373, 21.734], [4.652, 6.873, 23.124], [7.5, 5.101, 20.019], [7.24, 8.624, 22.03], [1.986, 1.624, 22.022], [7.323, 8.603, 19.872], [5.798, 1.624, 23.55], [4.078, 5.239, 18.431], [9.476, 5.322, 18.279], [2.49, 1.588, 19.839], [4.651, -0.128, 23.122], [9.904, 3.373, 23.128], [7.345, 5.079, 16.255], [2.326, -0.01, 17.816], [0.873, 6.873, 21.736], [6.125, 6.875, 21.739], [0.713, 1.797, 18.011], [4.652, 3.373, 23.123], [5.798, 5.123, 23.551], [7.591, -0.237, 17.745], [3.748, 4.141, 16.428], [2.1, 5.104, 19.98], [7.238, 1.624, 22.029], [3.357, 1.622, 23.492], [3.359, 5.125, 23.494], [0.552, 5.122, 23.549], [9.904, 6.872, 23.128], [7.104, 6.869, 17.719], [8.353, 6.74, 19.254], [3.401, 6.869, 21.537], [3.467, -0.203, 15.482], [0.007, 0.124, 18.947], [8.649, 3.372, 21.546], [7.239, 5.124, 22.031], [5.798, 8.626, 23.55], [3.53, -0.226, 19.425], [8.808, 8.588, 14.171], [10.334, 9.705, 14.506], [6.035, 8.901, 15.898], [1.95, 2.244, 13.779], [0.934, 5.183, 17.623], [10.14, 4.531, 11.656], [5.113, 2.591, 10.37], [6.87, 1.689, 15.967], [4.779, 9.406, 14.488], [2.168, 5.257, 15.954], [1.459, 0.097, 13.624], [5.322, 2.09, 13.842], [9.627, 8.298, 18.864], [1.052, 3.966, 13.141], [1.627, 5.913, 13.993], [4.586, 2.701, 18.022], [1.254, 8.092, 13.934], [7.461, 9.982, 14.708], [5.516, 4.742, 15.806]]}, "run_times": ["melt and quench of 2 cells with the learned potential PET-MAD, 64 runs (162 atoms): 2,270 to 4,951 s each on 4 vCPUs (AMD EPYC, Intel Xeon).", "r²SCAN relaxation, 128 runs (162 atoms): 87 to 965 s each on 16 vCPUs (AMD EPYC, Intel Xeon).", "HSE06 single point, 4 runs (162 atoms): 624 to 1,263 s each on 16 vCPUs (AMD EPYC, Intel Xeon)."]}